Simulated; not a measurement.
{"formula": "CsMnP4O12", "space_group": "P2_1", "property": "relaxed structure and formation energy", "method": {"name": "r²SCAN+U (U = 1.7 eV on Mn)", "program": "dft", "known_error": "On oxides and halides with a U in our tests, it missed measured formation enthalpies by 0.03 eV per atom and volumes by 1% on average. Its competing phases and elements may have used any of our builds. Put on one zero, their energies agreed within 0.13 meV per atom in nine of ten, but about one magnetic run in fifty ended in another state."}, "notes": ["A learned potential took the relaxation's first steps, and DFT finished it. No distortion of lower symmetry was looked for, except any that an order of spins or orbitals brings, so the crystal may be unstable against one.", "The hull is built from a list of measured and predicted phases of these elements, in the same method. Most of those were relaxed by a learned potential and then loosely by DFT, which in a few left the potential's cell as it was.", "The energies of the metals with a U, and of O₂, F₂ and Cl₂, each have a shift that is fitted to measured formation enthalpies.", "A label such as P1 counts that element's sites, in the structure's order.", "The formation energy is relative to bcc Cs, Mn's fitted energy, black P (measured enthalpies usually start from red P or else from white P, which lies higher) and O₂'s fitted energy.", "Our list of phases has no other structure of this formula, so none was compared.", "In our tests on oxides, the gap in r²SCAN with a U missed measured ones by 0.5 eV on average, and was about as often too wide as too narrow.", "r²SCAN+U can choose the wrong magnetic order, or give one to a crystal that really has none."], "caution": "Some of these results are doubtful; see the notes after them.", "values": {"formation_energy_eV_per_atom": -2.41, "energy_above_hull_meV_per_atom": 0, "band_gap_eV": 1.93, "gap_is_direct": false, "least_direct_gap_eV": 1.95, "density_g_per_cm3": 3.22, "volume_Å3_per_atom": 14.43, "magnetic_order": "ferromagnetic", "kind_of_order_is_decided_in_this_method": false, "net_moment_μB_per_formula_unit": 4.0, "dimensions_of_bonding": 3, "is_polar": true, "nearest_neighbours_Å": {"P–O": 1.46, "Mn–O": 1.91, "Cs–O": 2.94}, "neighbours": {"Cs": "10 O at 2.94 to 3.56 Å [3 more O at 3.81 to 3.88 Å]", "Mn": "6 O (4 at 1.91 to 1.93 and 2 at 2.20 to 2.23 Å) [MnO₆ octahedron, uneven bonds]", "P1, P2, P3 and P4": "4 O at 1.46 to 1.63 Å", "O1": "1 P at 1.51 Å and 1 Mn at 1.92 Å (P–O–Mn 138°)", "O2, O6 and O7": "1 P at 1.51 to 1.52 Å, 1 Mn at 1.91 to 1.93 Å (P–O–Mn 130 to 138°) and 1 Cs at 3.32 to 3.56 Å", "O3": "1 P at 1.46 Å and 1 Cs at 2.94 Å", "O4 and O5": "1 P at 1.48 Å, 1 Mn at 2.20 to 2.23 Å (P–O–Mn 128 to 129°) and 1 Cs at 3.18 to 3.24 Å", "O8": "1 P at 1.46 Å and 2 Cs at 3.12 and 3.28 Å", "O9 and O12": "2 P at 1.59 to 1.62 Å (133 to 140° apart) and 1 Cs at 3.41 to 3.44 Å", "O10 and O11": "2 P at 1.59 to 1.63 Å (125 to 134° apart)"}, "shortest_distances_of_other_pairs_Å": {"Cs–P": 3.86}, "lowest_mixture_of_other_formulas": [{"formula": "MnP3O9", "space_group": "Pccn", "share_of_atoms": 0.722, "formation_energy_eV_per_atom": -2.347, "structure_is_from": "the Materials Project"}, {"formula": "CsPO3", "space_group": "P2_1/c", "share_of_atoms": 0.278, "formation_energy_eV_per_atom": -2.541, "structure_is_from": "the Materials Project"}], "energy_above_that_mixture_meV_per_atom": -9}, "measured": ["Measured at an unlisted temperature: a = 5.212 Å, b = 13.581 Å, c = 7.394 Å and β = 102.11° (Neorganicheskie Materialy 36, 1512, 2000; COD 1526096). The relaxed volume is 1.6% larger. In the measured cell, the relaxed fractional coordinates put every atom within 0.04 Å of its measured place.", "Measured: volume 14.21 Å³/atom (diffraction)."], "structure": {"cell": {"a": 5.242, "b": 13.626, "c": 7.447, "beta": 102.32}, "sites": [["Cs", "2a", 0.1137, -0.0011, 0.3323], ["Mn", "2a", 0.0021, 0.2653, 0.0141], ["P", "2a", 0.2896, 0.6796, 0.3617], ["P", "2a", 0.3654, 0.3213, 0.4037], ["P", "2a", 0.4964, 0.9052, 0.9277], ["P", "2a", 0.5004, 0.6254, 0.0532], ["O", "2a", 0.1268, 0.2807, 0.2739], ["O", "2a", 0.135, 0.7602, 0.2456], ["O", "2a", 0.1594, 0.5904, 0.404], ["O", "2a", 0.2387, 0.897, 0.9769], ["O", "2a", 0.2467, 0.1327, 0.0038], ["O", "2a", 0.2736, 0.6817, 0.9394], ["O", "2a", 0.284, 0.3433, 0.9666], ["O", "2a", 0.337, 0.3757, 0.5675], ["O", "2a", 0.3967, 0.5147, 0.0425], ["O", "2a", 0.4431, 0.7283, 0.5477], ["O", "2a", 0.4684, 0.153, 0.7362], ["O", "2a", 0.4702, 0.8871, 0.7134]], "relaxed_in": "r²SCAN+U (U = 1.7 eV on Mn)", "before_relaxation": {"source": "a measured one from the Crystallography Open Database", "space_group": "P2_1", "cell": {"a": 5.212, "b": 13.581, "c": 7.394, "beta": 102.11}, "sites": [["Cs", "2a", 0.1203, 0, 0.3335], ["Mn", "2a", 0.001, 0.2652, 0.0138], ["P", "2a", 0.2891, 0.68, 0.3634], ["P", "2a", 0.3618, 0.3212, 0.4036], ["P", "2a", 0.4984, 0.9052, 0.9289], ["P", "2a", 0.4999, 0.6253, 0.0529], ["O", "2a", 0.125, 0.2796, 0.2736], ["O", "2a", 0.134, 0.7594, 0.2461], ["O", "2a", 0.157, 0.5912, 0.4081], ["O", "2a", 0.239, 0.8955, 0.976], ["O", "2a", 0.243, 0.1333, 0.0016], ["O", "2a", 0.272, 0.6818, 0.9394], ["O", "2a", 0.281, 0.3437, 0.9664], ["O", "2a", 0.332, 0.3754, 0.5691], ["O", "2a", 0.3962, 0.5148, 0.0394], ["O", "2a", 0.444, 0.7284, 0.5489], ["O", "2a", 0.47, 0.1522, 0.736], ["O", "2a", 0.476, 0.888, 0.7145]]}}, "notes_on_the_results": {"notes": ["Another state ties with parallel spins, which are shown by convention.", "The lowest orders that were compared lie within 1 meV per magnetic atom of each other, so in this method the crystal would order only below about 10 K, if at all, unless other pairs of spins couple more strongly.", "Through its 6 O, Mn shares corners with 6 P. Through their 4 O, P1 and P2 each share corners with 1 Mn and 2 P (P–O–P 125 to 134°). Through their 4 O, P3 and P4 each share corners with 2 Mn and 2 P (P–O–P 125 to 140°). That count leaves out Cs.", "The relaxed crystal is itself among the listed phases, one from the Materials Project, and the Materials Project or the COD lists a sample in its space group.", "The magnetic order is undecided, since the lowest states are too close to rank with confidence.", "Occupations of the d shells' natural orbitals, out of 1 for each spin, with U = 1.7 eV on Mn: Mn, majority 1.00, 0.99 × 3, 0.40 and minority 0.23, 0.13, 0.07, 0.06 × 2.", "The electrons with a U may settle in several states, and this is the lowest that a search found in this cell.", "The band gap is indirect, from the zone-boundary point k = (0, 0, 0.5) to the zone-boundary point k = (0.5, 0, −0.5). Both edges of the gap belong to the majority spin. The least direct gap within one spin lies at Γ. Here k is in the reciprocal axes of the conventional cell."]}, "run_times": {"relaxation_and_ground_state": ["The learned potential PET-OMat, first guess at the structure, which DFT may not use (36 atoms): 19 s on 4 vCPUs (AMD EPYC).", "r²SCAN+U single point, 21 runs (spin-polarised): from 16 s (36 atoms, 24 k-points, light settings) to 63 s (72 atoms, 40 k-points) on 16 vCPUs (AMD EPYC), summing to 10 min.", "r²SCAN+U single point, 2 runs (36 atoms, 12 k-points, spin-polarised, light settings): 37 to 52 s each on 4 vCPUs (AMD EPYC).", "r²SCAN+U search for the lowest filling of the orbitals, 2 runs (36 atoms, 6 k-points, spin-polarised, light settings): 48 to 82 s each on 4 vCPUs (AMD EPYC).", "r²SCAN+U relaxation (36 atoms, 24 k-points, spin-polarised, 8 steps): 48 s on 16 vCPUs (AMD EPYC).", "r²SCAN+U single point with band energies, 2 runs (36 atoms, 80 k-points, spin-polarised): 1.9 min (bands at 58 k-points) and 2.0 min (bands at 43 k-points) on 16 vCPUs (AMD EPYC).", "Together these used 4.2 vCPU-hours."]}}